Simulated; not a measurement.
{"formula": "MnPd4Pt4", "space_group": "I4/mmm", "property": "magnetic ground state among collinear orders", "method": {"name": "r²SCAN", "program": "dft", "known_error": "On metals of V to Ni other than oxides and halides in our tests, it told rightly whether a magnet has a net moment or is an antiferromagnet in 82 of 96, made strong magnets' net moments 14% too large on average, and gave moments to 13 of 22 that have no magnetic order. Its competing phases and elements may have used any of our builds. Put on one zero, their energies agreed within 0.13 meV per atom in nine of ten, but about one magnetic run in fifty ended in another state."}, "notes": ["The moments are spins alone, and a site's is that within a sphere whose radius is about 0.4 of its atom's shortest bond.", "The values with spin–orbit coupling rest on a further run, with no atom moved and the spins started along c. All the others leave it out.", "The polarisation is averaged over about 0.1 eV.", "Moments that are too large can reverse the polarisation's sign, as they do in iron.", "In our tests r²SCAN made most magnetic metals' net moments too large, a few by over half. A weak moment can be several times too large, and even a large one may not be real."], "caution": "Some of these results are doubtful; see the notes after them.", "structure": {"cell": {"a": 8.293, "c": 3.932}, "sites": [["Mn", "2a", 0, 0, 0], ["Pd", "8i", 0.3302, 0, 0], ["Pt", "8h", 0.3358, 0.3358, 0]], "relaxed_in": "r²SCAN", "starting_structure": "a calculated one from the Alexandria database"}, "values": {"magnetic_order": "ferromagnetic", "kind_of_order_is_decided_in_this_method": true, "net_moment_μB_per_formula_unit": 6.47, "magnetisation_T": 0.56, "site_moments_μB": {"Mn": 4.08, "Pd": 0.3, "Pt": 0.3}, "spin_polarisation_at_fermi_level_percent": 9, "with_spin_orbit": {"sizes_of_spin_moments_μB": {"Mn": 4.05, "Pd": 0.24, "Pt": 0.22}, "net_spin_moment_μB_per_formula_unit": 5.87}, "without_it_on_the_same_k_points": {"sizes_of_spin_moments_μB": {"Mn": 4.07, "Pd": 0.28, "Pt": 0.27}, "net_spin_moment_μB_per_formula_unit": 6.23}, "list_of_orders": [{"order": "parallel spins", "energy_meV_per_magnetic_atom": 0}, {"order": "spins opposed in none of the Mn–Mn pairs at 3.93 Å and 1/4 at 6.18 Å", "energy_meV_per_magnetic_atom": 13.0}, {"order": "spins opposed in all of the Mn–Mn pairs at 3.93 Å and half at 6.18 Å", "energy_meV_per_magnetic_atom": 35}, {"order": "spins opposed in none of the Mn–Mn pairs at 3.93 Å and half at 6.18 Å", "energy_meV_per_magnetic_atom": 37}]}, "ground_state": {"method": "r²SCAN", "program": "dft", "energy_above_hull_meV_per_atom": 20}, "notes_on_the_results": {"notes": ["By their coarse meshes of k-points, the list's energies can be several meV off.", "This is the lowest state found from six collinear starts. The list's distances and energies, per Mn, are from rougher runs with fewer k-points, on the structure relaxed from parallel spins. With the full k-points, and relaxed only where that promised a gain, the best other state lies 14.6 meV per Mn higher. The best other state turns over less often than the simplest orders do, as with two layers up and two down, or unevenly, as with one spin in four. Against parallel spins, the lowest of the simplest lies at +37 meV per Mn in the rougher runs. The list leaves out further states, from +52 up."]}}